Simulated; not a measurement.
{"formula": "CdFe2I8", "space_group": "C2/m", "property": "relaxed structure and formation energy", "method": {"name": "r²SCAN+U+rVV10 (U = 2.5 eV on Fe)", "program": "dft", "known_error": "On oxides and halides with a U in our tests, it missed measured formation enthalpies by 0.03 eV per atom and volumes by 2% on average. Its competing phases and elements may have used any of our builds. Put on one zero, their energies agreed within 0.13 meV per atom in nine of ten, but about one magnetic run in fifty ended in another state."}, "notes": ["A learned potential took the relaxation's first steps, and DFT finished it. No distortion of lower symmetry was looked for, except any that an order of spins or orbitals brings, so the crystal may be unstable against one.", "The values with spin–orbit coupling rest on a further run, with no atom moved and the spins started along c. All the others leave it out.", "The hull is built from a list of measured and predicted phases of these elements, in the same method. Most of those were relaxed by a learned potential and then loosely by DFT, which in a few left the potential's cell as it was.", "The energies of the metals with a U, and of O₂, F₂ and Cl₂, each have a shift that is fitted to measured formation enthalpies.", "A label such as I1 counts that element's sites, in the structure's order.", "The formation energy is relative to hcp Cd, Fe's fitted energy and solid I₂.", "Its gap is called direct or indirect in the zone of the magnetic cell, which is twice as large as the crystal's primitive cell and folds its bands.", "In our tests on five chlorides and bromides, the gap in r²SCAN with a U was up to 1.5 eV too narrow.", "With spin–orbit coupling a gap in r²SCAN+U+rVV10 is usually too narrow, so it needn't be nearer the real one than the gap without.", "r²SCAN+U+rVV10 can choose the wrong magnetic order, or give one to a crystal that really has none."], "caution": "Some of these results are doubtful; see the notes after them.", "values": {"formation_energy_eV_per_atom": -0.344, "energy_above_hull_meV_per_atom": 84, "band_gap_eV": 1.32, "gap_is_direct": false, "least_direct_gap_eV": 1.43, "density_g_per_cm3": 4.81, "volume_Å3_per_atom": 38.93, "magnetic_order": "antiferromagnetic", "kind_of_order_is_decided_in_this_method": true, "net_moment_μB_per_formula_unit": 0.0, "formation_energy_with_spin_orbit_eV_per_atom": -0.335, "band_gap_with_spin_orbit_eV": 1.21, "dimensions_of_bonding": 1, "is_polar": false, "nearest_neighbours_Å": {"Fe–I": 2.51, "Cd–I": 2.98}, "neighbours": {"Cd": "6 I (4 at 2.98 and 2 at 3.03 Å) [CdI₆ octahedron]", "Fe": "4 I (1 at 2.51, 1 at 2.57 and 2 at 2.60 Å) [FeI₄ tetrahedron, angles 104 to 112°]", "I1": "1 Fe at 2.57 Å and 1 Cd at 3.03 Å (Fe–I–Cd 122°)", "I2": "1 Fe at 2.51 Å", "I3": "1 Fe at 2.60 Å and 1 Cd at 2.98 Å (Fe–I–Cd 83°)"}, "shortest_distances_of_other_pairs_Å": {"Cd–Fe": 3.71}, "lowest_mixture_of_other_formulas": [{"formula": "FeI2", "space_group": "C2/m", "share_of_atoms": 0.545, "formation_energy_eV_per_atom": -0.431, "structure_is_from": "the Materials Project"}, {"formula": "CdI2", "space_group": "P6_3mc", "share_of_atoms": 0.273, "formation_energy_eV_per_atom": -0.71, "structure_is_from": "the Materials Project"}, {"formula": "I2", "share_of_atoms": 0.182}], "energy_above_that_mixture_meV_per_atom": 84}, "structure": {"cell": {"a": 14.621, "b": 8.515, "c": 6.887, "beta": 92.54}, "sites": [["Cd", "2a", 0, 0, 0], ["Fe", "4i", 0.174, 0, 0.6248], ["I", "4i", 0.1751, 0, 0.2517], ["I", "4i", 0.3383, 0, 0.7445], ["I", "8j", 0.0857, 0.2409, 0.7527]], "relaxed_in": "r²SCAN+U+rVV10 (U = 2.5 eV on Fe)", "before_relaxation": {"source": "a guess, made by putting other elements into another crystal's structure, and relaxing or resizing it with learned potentials", "space_group": "C2/m", "cell": {"a": 13.069, "b": 11.552, "c": 7.068, "beta": 94.6}, "sites": [["Cd", "2a", 0, 0, 0], ["Fe", "4i", 0.1999, 0, 0.6412], ["I", "4i", 0.195, 0, 0.2773], ["I", "4i", 0.3842, 0, 0.7572], ["I", "8j", 0.1038, 0.1755, 0.7683]]}}, "notes_on_the_results": {"notes": ["The crystal's relaxation moved far from the starting structure.", "Through its 6 I, Cd shares edges with 2 Fe, and corners with 2 Fe. Through its 4 I, Fe shares an edge with 1 Cd, and a corner with 1 Cd.", "The strongest bonds, judged by their lengths, form chains, and the shortest contact between those is I–I at 4.14 Å.", "Another structure of this formula, one built by analogy with a form of CdFe₂Br₈, in space group C2/m too, lies 1 meV per atom above the crystal, which counts as a tie, and has nearly the same volume.", "Occupations of the d shells' natural orbitals, out of 1 for each spin, with U = 2.5 eV on Fe: Fe, majority 1.00 × 5 and minority 0.34, 0.33, 0.27, 0.14, 0.09.", "Its band edges weren't searched for again with spin–orbit coupling, so its gap with that may be too wide."]}, "run_times": {"relaxation_and_ground_state": ["The learned potential PET-OMat, first guess at the structure, which DFT may not use (11 atoms): 10 s on 4 vCPUs (AMD EPYC).", "r²SCAN+U+rVV10 single point, 8 runs (11 atoms): from 29 s (24 k-points, light settings) to 48 s (24 k-points, spin-polarised, light settings) on 4 vCPUs (Intel Xeon), summing to 5.2 min.", "r²SCAN+U+rVV10 single point, 18 runs (spin-polarised, light settings): from 11 s (11 atoms, 48 k-points) to 43 s (22 atoms, 30 k-points) on 16 vCPUs (Intel Xeon), summing to 5.7 min.", "r²SCAN+U+rVV10 relaxation, 4 runs (spin-polarised): from 17 s (11 atoms, 24 k-points, 2 steps) to 2.7 min (22 atoms, 48 k-points, 6 steps) on 16 vCPUs (Intel Xeon), summing to 4.2 min.", "r²SCAN+U+rVV10 single point with band energies, 3 runs (22 atoms, spin-polarised): from 39 s (8 k-points, bands at 10 k-points) to 2.8 min (48 k-points, bands at 40 k-points) on 16 vCPUs (Intel Xeon), summing to 6.0 min.", "r²SCAN+U+rVV10+SOC single point with band energies (22 atoms, 8 k-points, bands at 10 k-points): 76 s on 16 vCPUs (Intel Xeon).", "Together these used 4.9 vCPU-hours."]}}